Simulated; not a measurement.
{"formula": "CsBe2PH2", "space_group": "Cmcm", "property": "electric field gradients and quadrupole couplings", "method": {"name": "r²SCAN", "program": "dft", "known_error": "In our tests on 74 crystals, 83 quadrupole couplings of various elements lay typically 10% from the measured ones, and within 25% four times in five, though small ones can be far off."}, "notes": ["The gradients are for atoms at rest. Vzz is the tensor's principal value of largest size. A coupling is the size of eQVzz/h, for the isotope's tabulated quadrupole moment Q (Stone, IAEA, INDC(NDS)-0833, 2021).", "Our tests had no ²H.", "The remaining notes are on the crystal's structure and ground state.", "The gap in r²SCAN is typically 20 to 30% too narrow, by our tests."], "caution": "Some of these results are doubtful; see the notes after them.", "values": {"sites": {"Cs": {"Vzz_1e21_V_per_m2": -4.68, "asymmetry": 0.9, "isotope": "133Cs", "quadrupole_coupling_size_MHz": 0.388, "highest_NQR_line_MHz": 0.076}, "Be": {"Vzz_1e21_V_per_m2": -0.27, "asymmetry": 0.47, "Vzz_axis": "at 77° to the line to its nearest atom, an H", "isotope": "9Be", "quadrupole_coupling_size_MHz": 0.341, "highest_NQR_line_MHz": 0.177}, "P": {"Vzz_1e21_V_per_m2": 0.46, "asymmetry": 0.75}, "H": {"Vzz_1e21_V_per_m2": -0.66, "asymmetry": 0.42, "isotope": "2H", "quadrupole_coupling_size_MHz": 0.046, "highest_NQR_line_MHz": 0.039}}}, "structure": {"cell": {"a": 7.384, "b": 13.196, "c": 4.383}, "sites": [["Cs", "4c", 0, 0.1755, 0.25], ["Be", "8e", 0.345, 0, 0], ["P", "4c", 0, 0.612, 0.25], ["H", "8g", 0.2241, 0.9573, 0.25]], "relaxed_in": "r²SCAN", "starting_structure": "a calculated one from the Alexandria database"}, "ground_state": {"method": "r²SCAN", "program": "dft", "energy_above_hull_meV_per_atom": 0, "magnetic_order": "none"}, "notes_on_the_results": {"notes": ["Where the asymmetry is near 1, Vzz's sign and axis say little."]}, "run_times": {"this_property": ["r²SCAN single point with electric field gradients (12 atoms, 180 k-points): 6 s on 4 vCPUs (AMD EPYC)."]}}